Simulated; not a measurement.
{"formula": "Li2OsO4", "space_group": "P-1", "property": "Mössbauer parameters", "of": {"nucleus": "189Os"}, "method": {"name": "r²SCAN", "program": "dft", "known_error": "These runs use the DFT code's usual PAW data, as the ground state did."}, "notes": ["The parameters are for atoms at rest. Velocities are for the γ ray of 36.2 keV. The coupling is eQVzz, for the ground level's tabulated quadrupole moment Q of +860 mb (Stone, IAEA, INDC(NDS)-0833, 2021).", "The hyperfine field rests on the calculated magnetic order, leaves out its orbital and dipolar parts, which can be as large, and isn't given as a value. It has hardly been tested at this nucleus, and may be several times off.", "The isomer shift is against a source of ¹⁸⁹Ir, from the density at the nucleus by a straight line that is fitted to the measured shifts of 5 sites. So few sites, none of them in an alloy, make the known error itself unsure, and three of them are complex ions, which we calculated in salts of our own choice. We haven't compared this nucleus's calculated couplings with measured ones.", "Spin–orbit coupling is left out, which can move the gradients at and beside Os. In our tests it moved some heavy elements' by next to nothing, and Bi's in Bi₂Se₃ by over half.", "The gradients are those of the magnetic state, whose order, uneven filling of the orbitals or slight distortion can give a site a gradient or an asymmetry that the structure's symmetry forbids.", "The gradient at Os depends on how its open d shell is filled, which spin–orbit coupling, left out here, can change. In our tests on four salts of Fe with nearly degenerate d orbitals, the splittings were mostly 1.6 to 3 times too large.", "The remaining notes are on the crystal's structure and ground state.", "The magnetic orders were compared without spin–orbit coupling, which is strong on Os, and can change which is lowest.", "r²SCAN can choose the wrong magnetic order, or give one to a crystal that really has none."], "caution": "The crystal's structure or ground state is in some doubt; see the notes after the results.", "structure": {"cell": {"a": 5.203, "b": 5.383, "c": 5.765, "alpha": 114.76, "beta": 90.44, "gamma": 92.41}, "sites": [["Li", "2i", 0.1969, 0.0898, 0.1764], ["Li", "2i", 0.2878, 0.8381, 0.5069], ["Os", "2i", 0.2452, 0.4749, 0.8401], ["O", "2i", 0.0814, 0.7173, 0.1987], ["O", "2i", 0.1525, 0.7626, 0.7802], ["O", "2i", 0.3448, 0.2238, 0.5341], ["O", "2i", 0.4053, 0.3257, 0.0492]], "relaxed_in": "r²SCAN", "starting_structure": "a calculated one, made by putting other elements into a structure from the Materials Project or the Crystallography Open Database and relaxing it with the learned potential PET-OMat"}, "values": {"sites": {"Os": {"isomer_shift_mm_per_s": -1.04, "quadrupole_coupling_mm_per_s": 16.07, "Vzz_1e21_V_per_m2": 22.6, "asymmetry": 0.78, "Vzz_axis": "at 75° to its shortest bond (to O)", "contact_hyperfine_field_T": null}}}, "ground_state": {"method": "r²SCAN", "program": "dft", "energy_above_hull_meV_per_atom": 8, "magnetic_order": "antiferromagnetic"}, "notes_on_the_results": {"notes": ["At Os the calculation gives a contact hyperfine field of size 60.5 T.", "By Löwdin's projections in the DFT code, Os's d orbitals hold 5.61 electrons, and dxy + dx²−y² − (dxz + dyz)/2 − dz² is +0.15, with z along the axis of Vzz. These counts move charge from anions to cations, so they compare only between sites with like neighbours, and to about 0.03 electron. A positive imbalance makes Vzz more positive, but uneven p orbitals, which aren't counted, often outweigh it.", "The remaining notes are on the crystal's structure and ground state.", "The crystal's relaxation began in space group C2/c with 14 atoms in the primitive cell, and didn't keep that symmetry.", "Without a U, the gap in r²SCAN of a compound with moments on an open d shell can be several times too narrow."]}, "run_times": {"this_property": ["r²SCAN single point with electric field gradients (28 atoms, 144 k-points, spin-polarised): 16 s on 16 vCPUs (AMD EPYC).", "r²SCAN single point (28 atoms, 144 k-points, spin-polarised): 63 s on 16 vCPUs (Intel Xeon).", "Together these used 21 vCPU-minutes."]}}